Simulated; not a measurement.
{"formula": "Sc2RuAu", "space_group": "P4/mmm", "property": "Mössbauer parameters", "of": {"nucleus": "99Ru"}, "method": {"name": "r²SCAN", "program": "dft", "known_error": "In our tests its isomer shifts missed 11 measured ones by 0.06 mm/s on average, of a range of 1.9."}, "notes": ["The parameters are for atoms at rest. Velocities are for the γ ray of 89.4 keV. The coupling is eQVzz, for the excited level's tabulated quadrupole moment Q of +231 mb (Stone, IAEA, INDC(NDS)-0833, 2021).", "The isomer shift is against Ru metal, from the density at the nucleus by a straight line that is fitted to the measured shifts of 11 sites. Four of those are complex ions, which we calculated in salts of our own choice. We haven't compared this nucleus's calculated couplings with measured ones.", "Spin–orbit coupling is left out, which can move the gradients at and beside Au. In our tests it moved some heavy elements' by next to nothing, and Bi's in Bi₂Se₃ by over half."], "values": {"sites": {"Ru": {"isomer_shift_mm_per_s": -0.07, "quadrupole_coupling_mm_per_s": 0.55, "Vzz_1e21_V_per_m2": 7.08, "asymmetry": 0, "Vzz_axis": "along c"}}}, "structure": {"cell": {"a": 3.27, "c": 6.651}, "sites": [["Sc", "2g", 0, 0, 0.2302], ["Ru", "1c", 0.5, 0.5, 0], ["Au", "1d", 0.5, 0.5, 0.5]], "relaxed_in": "r²SCAN", "starting_structure": "a calculated one from the Alexandria database"}, "ground_state": {"method": "r²SCAN", "program": "dft", "energy_above_hull_meV_per_atom": 0, "magnetic_order": "none"}, "notes_on_the_results": {"notes": ["By Löwdin's projections, Ru's d orbitals hold 7.58 electrons, and dxy + dx²−y² − (dxz + dyz)/2 − dz² is −0.08, with z along the axis of Vzz. These counts move charge from anions to cations, so they compare only between sites with like neighbours, and to about 0.03 electron. A positive imbalance makes Vzz more positive, but uneven p orbitals, which aren't counted, often outweigh it."]}, "run_times": {"this_property": ["r²SCAN single point with electric field gradients (4 atoms, 13,824 k-points): 13 s on 16 vCPUs (AMD EPYC).", "r²SCAN single point with electric field gradients (4 atoms, 5,408 k-points): 21 s on 4 vCPUs (AMD EPYC).", "r²SCAN single point (4 atoms, 2,800 k-points): 20 s on 4 vCPUs (AMD EPYC).", "Together these used 6.2 vCPU-minutes."]}}